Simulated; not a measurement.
{"formula": "NaMgF3", "space_group": "Cmcm", "property": "Bader charges", "method": {"name": "r²SCAN, with Bader's analysis of the density", "program": "our DFT code", "known_error": "In our tests on over 100 crystals, our DFT code's and VASP's mean charges of an element differed by 0.01 e in the median, and by about 0.3 e at most, in perchlorates, where our DFT code's match a calculation with all the electrons."}, "notes": ["A Bader charge is not an oxidation state: in a salt it's usually smaller, and in an alloy it also counts how the atoms share the space.", "Our own script averages the atoms' charges, and gives any maximum of the density on a bond between two like atoms of a non-metal or metalloid to those atoms.", "The remaining notes are on the crystal's structure and ground state.", "A real form can lie above another if it is made at high pressure or temperature. DFT can also misrank two forms, as r²SCAN puts rutile above anatase, and hcp Co above bcc.", "The gap of a halide in r²SCAN is typically 25 to 35% too narrow, by our tests."], "values": {"mean_charges_e": {"Na": 0.9, "Mg": 1.79, "F": -0.9}, "mean_basin_volumes_Å3": {"Na": 7.8, "Mg": 4.4, "F": 14.1}}, "structure": {"cell": {"a": 2.987, "b": 9.963, "c": 7.326}, "sites": [["Na", "4c", 0, 0.2561, 0.25], ["Mg", "4a", 0, 0, 0], ["F", "4c", 0, 0.9282, 0.25], ["F", "8f", 0, 0.3728, 0.5578]], "relaxed_in": "r²SCAN", "starting_structure": "a calculated one from the Materials Project"}, "ground_state": {"method": "r²SCAN", "program": "our DFT code", "energy_above_hull_meV_per_atom": 28, "magnetic_order": "none"}, "notes_on_the_results": {"notes": ["The remaining notes are on the crystal's structure and ground state.", "The crystal lies 28 meV per atom above another structure of this formula, a measured one (COD 9010943) in space group Pnma."]}, "run_times": {"this_property": ["Our DFT code, r²SCAN single point with Bader charges (10 atoms, 432 k-points): 14 s on 4 vCPUs (AMD EPYC)."]}}